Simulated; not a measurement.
{"series": "decomposition of an adsorbed fragment, as the reaction changes (crystal: InP; face: (110); cover of the other sites: none; site: two bonded surface atoms; other atom's group: H)", "what_changes": "the reaction", "about": "These values are gathered from the members' own records, and the series may have further members that aren't given here. A pair of members is compared in the methods that have both. The methods disagree on it if two put it in opposite orders, each by more than any stated margin, and it's otherwise too close to tell if one is within that margin. Signs are counted likewise. A percentage is null where the mean size is within the margin. Agreement between methods doesn't show that they're right.", "quantities": [{"quantity": "the barrier from the lowest earlier minimum on the surface to the saddle, in eV", "methods_and_checks": ["Plane-wave PAW DFT on slabs in the DFT code, with no zero-point terms. A learned potential proposed the structures, r²SCAN+rVV10 converged them, and any other method is a single point on those. This sort of step missed our check against measurements. Against a barrier that we estimated from the measured lifetime of SiH₃ on Si(001) and an assumed prefactor, with zero-point terms added and the lowest of our mechanisms, r²SCAN+rVV10 was 0.34 eV too low (36% of its size). On the same structures the error was 0.34 eV (37%) in HSE06-D3(BJ), 0.53 eV (56%) in rev-vdW-DF2, 0.40 eV (43%) in RPBE. RPBE has no dispersion term, so can put a state that dispersion binds, as it does a large adsorbed molecule, far too high. The methods' agreement is therefore also counted without it."], "members": [{"member": "AsH₂* → AsH* + H*, at two bonded surface atoms (In–AsH₂ and P–H)", "r²SCAN+rVV10": 1.15, "HSE06-D3(BJ)": 1.23, "rev-vdW-DF2": 1.08, "RPBE": 1.26, "ωB97M-V": 1.68}, {"member": "CH₃* → CH₂* + H*, at two bonded surface atoms (In–CH₃ and P–H)", "note": "Its own record lists a doubt.", "r²SCAN+rVV10": 2.88, "HSE06-D3(BJ)": 3.05, "rev-vdW-DF2": 2.71, "RPBE": 2.88, "ωB97M-V": 3.31}, {"member": "SH* → S* + H*, at two bonded surface atoms (In–SH and P–H)", "r²SCAN+rVV10": 0.56, "HSE06-D3(BJ)": 0.65, "rev-vdW-DF2": 0.5, "RPBE": 0.61, "ωB97M-V": 0.93}, {"member": "SiH₃* → SiH₂* + H*, at two bonded surface atoms (In–SiH₃ and P–H)", "r²SCAN+rVV10": 1.42, "HSE06-D3(BJ)": 1.5, "rev-vdW-DF2": 1.3, "RPBE": 1.43, "ωB97M-V": 1.97}], "agreement": {"margin": 0.03, "all methods but RPBE": {"on_each_member's_sign": {"agree": 4, "disagree": 0}, "on_each_pair's_order": {"agree": 6, "disagree": 0}}, "all methods": {"on_each_member's_sign": {"agree": 4, "disagree": 0}, "on_each_pair's_order": {"agree": 6, "disagree": 0}}, "HSE06-D3(BJ) against r²SCAN+rVV10": {"on_each_member's_sign": {"agree": 4, "disagree": 0}, "on_each_pair's_order": {"agree": 6, "disagree": 0}, "mean_difference": 0.105, "mean_absolute_difference_as_percent_of_the_mean_size": 7.0, "mean_absolute_difference_in_changes_between_members_as_percent_of_their_mean_size": 3.9}, "rev-vdW-DF2 against r²SCAN+rVV10": {"on_each_member's_sign": {"agree": 4, "disagree": 0}, "on_each_pair's_order": {"agree": 6, "disagree": 0}, "mean_difference": -0.105, "mean_absolute_difference_as_percent_of_the_mean_size": 7.0, "mean_absolute_difference_in_changes_between_members_as_percent_of_their_mean_size": 5.3}, "ωB97M-V against r²SCAN+rVV10": {"on_each_member's_sign": {"agree": 4, "disagree": 0}, "on_each_pair's_order": {"agree": 6, "disagree": 0}, "mean_difference": 0.47, "mean_absolute_difference_as_percent_of_the_mean_size": 31.3, "mean_absolute_difference_in_changes_between_members_as_percent_of_their_mean_size": 8.9}, "RPBE against r²SCAN+rVV10": {"on_each_member's_sign": {"agree": 4, "disagree": 0}, "on_each_pair's_order": {"agree": 6, "disagree": 0}, "mean_difference": 0.0425, "mean_absolute_difference_as_percent_of_the_mean_size": 2.8, "mean_absolute_difference_in_changes_between_members_as_percent_of_their_mean_size": 5.1}}}, {"quantity": "the largest rise on the whole way from the reactants to the products, any desorption included, in eV", "methods_and_checks": ["Plane-wave PAW DFT on slabs in the DFT code, with no zero-point terms. A learned potential proposed the structures, r²SCAN+rVV10 converged them, and any other method is a single point on those. This sort of step missed our check against measurements. Against a barrier that we estimated from the measured lifetime of SiH₃ on Si(001) and an assumed prefactor, with zero-point terms added and the lowest of our mechanisms, r²SCAN+rVV10 was 0.34 eV too low (36% of its size). On the same structures the error was 0.34 eV (37%) in HSE06-D3(BJ), 0.53 eV (56%) in rev-vdW-DF2, 0.40 eV (43%) in RPBE. RPBE has no dispersion term, so can put a state that dispersion binds, as it does a large adsorbed molecule, far too high. The methods' agreement is therefore also counted without it."], "members": [{"member": "AsH₂* → AsH* + H*, at two bonded surface atoms (In–AsH₂ and P–H)", "r²SCAN+rVV10": 1.15, "HSE06-D3(BJ)": 1.23, "rev-vdW-DF2": 1.08, "RPBE": 1.26, "ωB97M-V": 1.68}, {"member": "CH₃* → CH₂* + H*, at two bonded surface atoms (In–CH₃ and P–H)", "note": "Its own record lists a doubt.", "r²SCAN+rVV10": 2.88, "HSE06-D3(BJ)": 3.05, "rev-vdW-DF2": 2.71, "RPBE": 2.88, "ωB97M-V": 3.31}, {"member": "SH* → S* + H*, at two bonded surface atoms (In–SH and P–H)", "r²SCAN+rVV10": 0.56, "HSE06-D3(BJ)": 0.65, "rev-vdW-DF2": 0.5, "RPBE": 0.61, "ωB97M-V": 0.93}, {"member": "SiH₃* → SiH₂* + H*, at two bonded surface atoms (In–SiH₃ and P–H)", "r²SCAN+rVV10": 1.42, "HSE06-D3(BJ)": 1.5, "rev-vdW-DF2": 1.3, "RPBE": 1.43, "ωB97M-V": 1.97}], "agreement": {"margin": 0.03, "all methods but RPBE": {"on_each_member's_sign": {"agree": 4, "disagree": 0}, "on_each_pair's_order": {"agree": 6, "disagree": 0}}, "all methods": {"on_each_member's_sign": {"agree": 4, "disagree": 0}, "on_each_pair's_order": {"agree": 6, "disagree": 0}}, "HSE06-D3(BJ) against r²SCAN+rVV10": {"on_each_member's_sign": {"agree": 4, "disagree": 0}, "on_each_pair's_order": {"agree": 6, "disagree": 0}, "mean_difference": 0.105, "mean_absolute_difference_as_percent_of_the_mean_size": 7.0, "mean_absolute_difference_in_changes_between_members_as_percent_of_their_mean_size": 3.9}, "rev-vdW-DF2 against r²SCAN+rVV10": {"on_each_member's_sign": {"agree": 4, "disagree": 0}, "on_each_pair's_order": {"agree": 6, "disagree": 0}, "mean_difference": -0.105, "mean_absolute_difference_as_percent_of_the_mean_size": 7.0, "mean_absolute_difference_in_changes_between_members_as_percent_of_their_mean_size": 5.3}, "ωB97M-V against r²SCAN+rVV10": {"on_each_member's_sign": {"agree": 4, "disagree": 0}, "on_each_pair's_order": {"agree": 6, "disagree": 0}, "mean_difference": 0.47, "mean_absolute_difference_as_percent_of_the_mean_size": 31.3, "mean_absolute_difference_in_changes_between_members_as_percent_of_their_mean_size": 8.9}, "RPBE against r²SCAN+rVV10": {"on_each_member's_sign": {"agree": 4, "disagree": 0}, "on_each_pair's_order": {"agree": 6, "disagree": 0}, "mean_difference": 0.0425, "mean_absolute_difference_as_percent_of_the_mean_size": 2.8, "mean_absolute_difference_in_changes_between_members_as_percent_of_their_mean_size": 5.1}}}, {"quantity": "the reaction energy, in eV"}]}